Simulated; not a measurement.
{"formula": "In15Bi4Sb", "space_group": "P4/mmm", "property": "plasma frequency and Fermi velocity", "method": {"name": "r²SCAN+rVV10", "program": "The DFT code and BoltzTraP2 26.3.1", "known_error": "In our tests on 28 metals, its plasma frequencies missed the measured ones by 13% in the median and were mostly too high, most of all in the magnets Fe and FeSn, at 1.7 and 2.6 times the measured."}, "notes": ["The sums over the Fermi surface are at 300 K, without spin–orbit coupling. The plasma frequency is Drude's, unscreened. All electrons are taken to have one mean free path λ, which isn't calculated. Correlations that make electrons heavier are left out."], "caution": "Some of these results are doubtful; see the notes after them.", "values": {"plasma_frequency_eV": 7.15, "rms_fermi_velocity_1e5_m_per_s": 10.6, "resistivity_times_mean_free_path_1e-16_ohm_m2": 11.0, "lowest_plasma_frequency_eV": 6.36, "highest_plasma_frequency_eV": 7.51, "resistivity_times_mean_free_path_along_best_axis_1e-16_ohm_m2": 10.1, "resistivity_times_mean_free_path_along_worst_axis_1e-16_ohm_m2": 13.5}, "structure": {"cell": {"a": 4.657, "c": 25.312}, "sites": [["In", "1a", 0, 0, 0], ["In", "2e", 0, 0.5, 0.5], ["In", "2g", 0, 0, 0.1977], ["In", "2g", 0, 0, 0.3991], ["In", "4i", 0, 0.5, 0.0968], ["In", "4i", 0, 0.5, 0.2987], ["Bi", "2h", 0.5, 0.5, 0.1983], ["Bi", "2h", 0.5, 0.5, 0.3994], ["Sb", "1c", 0.5, 0.5, 0]], "relaxed_in": "r²SCAN+rVV10", "starting_structure": "a calculated one from the Alexandria database"}, "ground_state": {"method": "r²SCAN+rVV10", "program": "dft", "energy_above_hull_meV_per_atom": 77, "magnetic_order": "none"}, "notes_on_the_results": {"notes": ["The plasma frequency is 7.51 eV in the ab plane and 6.36 along c, with a root mean square of 7.15. On their own k-mesh, these sums have 0.48 states per eV and atom at the Fermi level.", "The resistivity times λ is 10.1 × 10⁻¹⁶ Ω m² in the ab plane and 13.5 along c, with a harmonic mean of 11.0.", "A check of the slopes at some points suggests that the interpolation makes the plasma frequency about 3% too low.", "The remaining notes are on the crystal's structure and ground state.", "Started from a learned potential's guess instead, DFT relaxes the crystal into another form, with space group P4/mmm and 27.34 Å³ per atom, which is 6 meV per atom lower, and which the energy above the hull doesn't count."]}, "run_times": {"this_property": ["r²SCAN+rVV10 single point with band energies, 31 runs (20 atoms, 98 k-points): from 14 s (bands at 25 k-points) to 6.8 min (bands at 1,076 k-points) on 16 vCPUs, summing to 65 min.", "BoltzTraP2, band interpolation and Boltzmann transport, 6 runs (20 atoms): from 12 s (14 bands, 25 irreducible k-points) to 43 s (15 bands, 1,764 irreducible k-points) on 4 vCPUs (Intel Xeon), summing to 2.0 min.", "BoltzTraP2, band interpolation and Boltzmann transport, 2 runs (20 atoms, 15 bands): 2.0 min (4,746 irreducible k-points) and 15 min (12,915 irreducible k-points) on 32 vCPUs.", "Together these used 27 vCPU-hours."]}}